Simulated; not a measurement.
{"formula": "Zr4CuInN2", "space_group": "P-6m2", "property": "plasma frequency and Fermi velocity", "method": {"name": "r²SCAN", "program": "The DFT code and BoltzTraP2 26.3.1", "known_error": "In our tests on 28 metals, its plasma frequencies missed the measured ones by 13% in the median and were mostly too high, most of all in the magnets Fe and FeSn, at 1.7 and 2.6 times the measured."}, "notes": ["BoltzTraP2 interpolated the bands from 882 irreducible k-points. The sums over the Fermi surface are at 300 K, without spin–orbit coupling. The plasma frequency is Drude's, unscreened. All electrons are taken to have one mean free path λ, which isn't calculated. Correlations that make electrons heavier are left out."], "values": {"plasma_frequency_eV": 3.15, "rms_fermi_velocity_1e5_m_per_s": 3.37, "resistivity_times_mean_free_path_1e-16_ohm_m2": 18.6, "lowest_plasma_frequency_eV": 2.04, "highest_plasma_frequency_eV": 3.58, "resistivity_times_mean_free_path_along_best_axis_1e-16_ohm_m2": 14.5, "resistivity_times_mean_free_path_along_worst_axis_1e-16_ohm_m2": 43.2}, "structure": {"cell": {"a": 3.285, "c": 14.126}, "sites": [["Zr", "2g", 0, 0, 0.3245], ["Zr", "2h", "1/3", "2/3", 0.1468], ["Cu", "1a", 0, 0, 0], ["In", "1d", "1/3", "2/3", 0.5], ["N", "2i", "2/3", "1/3", 0.2357]], "relaxed_in": "r²SCAN", "starting_structure": "a calculated one from the Open Quantum Materials Database"}, "ground_state": {"method": "r²SCAN", "program": "dft", "energy_above_hull_meV_per_atom": 105, "magnetic_order": "none"}, "notes_on_the_results": {"notes": ["The plasma frequency is 3.58 eV in the ab plane and 2.04 along c, with a root mean square of 3.15. On their own k-mesh, these sums have 0.55 states per eV and atom at the Fermi level.", "The resistivity times λ is 14.5 × 10⁻¹⁶ Ω m² in the ab plane and 43.2 along c, with a harmonic mean of 18.6."]}, "run_times": {"this_property": ["r²SCAN single point with band energies, 2 runs (8 atoms, 432 k-points): 26 s (bands at 72 k-points) and 35 s (bands at 132 k-points) on 4 vCPUs (Intel Xeon).", "r²SCAN single point with band energies, 5 runs (8 atoms, 432 k-points): from 6 s to 29 s (both of those: bands at 320 k-points) on 16 vCPUs, summing to 85 s.", "BoltzTraP2, band interpolation and Boltzmann transport, 4 runs (8 atoms, 5 bands): from 5 s (72 irreducible k-points) to 14 s (882 irreducible k-points) on 4 vCPUs (AMD EPYC), summing to 31 s.", "Together these used 29 vCPU-minutes."]}}